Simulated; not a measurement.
{"formula": "AuI", "space_group": "P4_2/ncm", "property": "Mössbauer parameters", "of": {"nucleus": "197Au"}, "method": {"name": "r²SCAN+rVV10", "program": "dft", "known_error": "Those of linear gold(I) were 11 to 38% too small, and those of square-planar gold(III) up to 1.9 mm/s off, most of all where the measured one is near zero."}, "notes": ["Spin–orbit coupling is left out, which can move the gradients at and beside Au and I. In our tests it moved some heavy elements' by next to nothing, and Bi's in Bi₂Se₃ by over half.", "The remaining notes are on the crystal's structure and ground state.", "In our tests on compounds of Rh, Ir, Pd, Pt or Au with oxygen or a halogen, the gap in r²SCAN+rVV10 was typically 30 to 50% narrower than HSE06's, which may itself be too wide.", "With spin–orbit coupling a gap in r²SCAN+rVV10 is usually too narrow, so it needn't be nearer the real one than the gap without."], "structure": {"origin_choice": 2, "cell": {"a": 4.249, "c": 14.137}, "sites": [["Au", "4c", 0, 0, 0.5], ["I", "4e", 0.25, 0.25, 0.1528]], "relaxed_in": "r²SCAN+rVV10", "starting_structure": "a measured one from the Crystallography Open Database"}, "values": {"sites": {"Au": {"isomer_shift_mm_per_s": null, "quadrupole_splitting_mm_per_s": -2.86, "Vzz_1e21_V_per_m2": -26.5, "asymmetry": 0.33, "Vzz_axis": "towards a neighbouring I"}}}, "measured": ["The measured quadrupole splitting of its Au atoms is 3.94 mm/s, by Mössbauer spectroscopy (assessed by Bartunik and Kaindl, Lawrence Berkeley Laboratory Report LBL-3438, 1974)."], "ground_state": {"method": "r²SCAN+rVV10", "program": "dft", "energy_above_hull_meV_per_atom": 4, "magnetic_order": "none"}, "notes_on_the_results": {"notes": ["The parameters are for atoms at rest. Velocities are for the γ ray of 77.3 keV. The splitting has the sign of eQVzz, for the ground level's tabulated quadrupole moment Q of +547 mb (Stone, IAEA, INDC(NDS)-0833, 2021).", "At Au the isomer shift comes out as −0.39 mm/s.", "By Löwdin's projections in the DFT code, Au's d orbitals hold 9.79 electrons, and dxy + dx²−y² − (dxz + dyz)/2 − dz² is +0.13, with z along the axis of Vzz. These counts move charge from anions to cations, so they compare only between sites with like neighbours, and to about 0.03 electron. A positive imbalance makes Vzz more positive, but uneven p orbitals, which aren't counted, often outweigh it.", "The isomer shift is against a source in Pt, from the density at the nucleus by a straight line that is fitted to the measured shifts of 12 sites. It misses those by nearly a fifth of their range, so the shift isn't given as a value."]}, "run_times": {"this_property": ["r²SCAN+rVV10 single point with electric field gradients (8 atoms, 144 k-points): 30 s on 4 vCPUs (Intel Xeon).", "r²SCAN+rVV10 single point (8 atoms, 144 k-points): 21 s on 4 vCPUs (AMD EPYC).", "Together these used 3.4 vCPU-minutes."]}}